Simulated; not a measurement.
{"formula": "K2UPuN4", "space_group": "P2/m", "property": "electric field gradients and quadrupole couplings", "method": {"name": "r²SCAN", "program": "dft", "known_error": "In our tests on 74 crystals, none a known magnet or with a U, 83 quadrupole couplings lay typically 10% from the measured ones, but small ones can be far off, and in four salts with nearly degenerate d orbitals Fe's Mössbauer splittings were mostly 1.6 to 3 times too large."}, "notes": ["The gradients are for atoms at rest. Vzz is the tensor's principal value of largest size. A coupling is the size of eQVzz/h, for the isotope's tabulated quadrupole moment Q (Stone, IAEA, INDC(NDS)-0833, 2021). A site's number counts its element's sites in the structure's order.", "Spin–orbit coupling is left out, which can move the gradients at and beside U and Pu. In our tests it moved some heavy elements' by next to nothing, and Bi's in Bi₂Se₃ by over half.", "The gradients are those of the magnetic state, whose order, uneven filling of the orbitals or slight distortion can give a site a gradient or an asymmetry that the structure's symmetry forbids. Where it makes a site's atoms differ, the largest is given. An NQR line leaves out the hyperfine field of that order, which would split it.", "The remaining notes are on the crystal's structure and ground state.", "A partly filled 5f shell has several states in r²SCAN, and a calculation can end in one that is up to 0.1 eV per atom above the lowest, with another gap and another ranking of the magnetic orders. In our tests against measurement, r²SCAN bound U₂N₃ too strongly, by 0.12 to 0.15 eV per atom, though it had UN's formation energy right.", "r²SCAN puts the filled 5f levels of plutonium too high and the empty ones too low, so the real gap may be much wider than r²SCAN's.", "With spin–orbit coupling a gap in r²SCAN is usually too narrow, so it needn't be nearer the real one than the gap without.", "r²SCAN can choose the wrong magnetic order, or give one to a crystal that really has none."], "caution": "The crystal's structure or ground state is in some doubt; see the notes after the results.", "structure": {"cell": {"a": 6.104, "b": 3.536, "c": 6.684, "beta": 108.08}, "sites": [["K", "1a", 0, 0, 0], ["K", "1e", 0.5, 0.5, 0], ["U", "1f", 0, 0.5, 0.5], ["Pu", "1g", 0.5, 0, 0.5], ["N", "2m", 0.204, 0, 0.6641], ["N", "2n", 0.2611, 0.5, 0.3409]], "relaxed_in": "r²SCAN", "starting_structure": "a calculated one from the Alexandria database"}, "values": {"sites": {"K1": {"Vzz_1e21_V_per_m2": -5.2, "asymmetry": 0.17, "isotope": "39K", "quadrupole_coupling_size_MHz": 7.58, "highest_NQR_line_MHz": 3.81}, "K2": {"Vzz_1e21_V_per_m2": -4.19, "asymmetry": 0.08, "isotope": "39K", "quadrupole_coupling_size_MHz": 6.11, "highest_NQR_line_MHz": 3.06}, "U": {"Vzz_1e21_V_per_m2": null}, "Pu": {"Vzz_1e21_V_per_m2": null}, "N1": {"Vzz_1e21_V_per_m2": 1.2, "asymmetry": 0.2, "Vzz_axis": "at 59° to its shortest bond (to U)", "isotope": "14N", "quadrupole_coupling_size_MHz": 0.591, "highest_NQR_line_MHz": 0.473}, "N2": {"Vzz_1e21_V_per_m2": 1.2, "asymmetry": 0.01, "Vzz_axis": "at 62° to its shortest bond (to U)", "isotope": "14N", "quadrupole_coupling_size_MHz": 0.592, "highest_NQR_line_MHz": 0.445}}}, "ground_state": {"method": "r²SCAN", "program": "dft", "energy_above_hull_meV_per_atom": 0, "magnetic_order": "ferromagnetic", "kind_of_order_is_decided_in_this_method": false}, "notes_on_the_results": {"notes": ["In 10²¹ V/m², Vzz comes out as +80.1 (asymmetry 0.32) at U and +81.1 (asymmetry 0.31) at Pu. That isn't given as a value, since the f shell may be partly filled, and this calculation can't be relied on for which of its orbitals are filled.", "By Löwdin's projections, N1's p orbital along the axis of Vzz holds 1.36 electrons, and the two across it 1.34 each on average; N2's p orbital along the axis of Vzz holds 1.36 electrons, and the two across it 1.34 each on average. These counts move charge from anions to cations, so they compare only between sites with like neighbours, and to about 0.03 electron. In our tests an imbalance of under 0.2 electron followed the gradient poorly.", "The remaining notes are on the crystal's structure and ground state.", "The ground state's moments on plutonium are the spins alone, without the orbital moments that spin–orbit coupling brings. The real moments on plutonium, and their order, may be quite different, or they may vanish.", "The magnetic order is undecided, since the states that were compared may fill their orbitals differently."]}, "run_times": {"this_property": ["r²SCAN single point with electric field gradients (8 atoms, 616 k-points, spin-polarised): 8.6 min on 16 vCPUs (Intel Xeon).", "r²SCAN single point (8 atoms, 616 k-points, spin-polarised): 11 min on 16 vCPUs (Intel Xeon).", "Together these used 5.3 vCPU-hours."]}}